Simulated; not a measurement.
{"formula": "La5Si2BO13", "space_group": "Pm", "property": "orbital make-up of the electronic states", "method": {"name": "r²SCAN, with Löwdin's projections of the states", "program": "our DFT code", "known_error": "In our tests on 61 crystals, our DFT code and VASP agreed within 0.05 eV on a centre and 1 point on a share nine times in ten, but another choice of orbitals often changes a share by 10 to 60% of itself, and typically moves a centre by 0.1 eV, or by 0.3 for an early metal's d and 0.7 for a metal's p."}, "notes": ["Our DFT code projects the states on free atoms' orbitals, made orthogonal by Löwdin's method, and our own script averages over energy, so counts and shares are approximate.", "A shell's centre is the mean energy of the middle 80% of its filled states, over all its element's atoms, and its marks are the means around their 10% and 90% points. Its count includes its share of the bonds, so a formally empty shell has one too.", "What a shell has below the lowest energy that is counted, as in the 2s bands of N, O and F, is left out, so its count can be short.", "Energies are from the valence-band top, and states are counted down to −12 eV. A shell may have gaps between its marks, so its centre is a mean and needn't be a level. Weight in a distant band can pull a mark far out, and the centre too.", "The shares of the highest filled and the lowest empty state are means over any states that are degenerate with them. Those within 0.3 eV can differ, since a flatter band nearby can outweigh that state.", "The rest of the states lies in shells that aren't named, such as most elements' outer s, or in no orbital, as between the atoms. Most metals' empty p shells aren't projected on, so their neighbours' counts and shares take in part of that weight.", "The d shell of La is wide enough to take in part of the neighbours' states, so its weight in the filled states can be too high.", "The f shell of La is empty in the free atom, so its count is mixed in from other states, and its weight in the filled states depends much on the projection.", "r²SCAN puts the empty f levels of La too low, so their share of the lowest empty states can be too high.", "The remaining notes are on the crystal's structure and ground state.", "The gap in r²SCAN is typically 20 to 30% too narrow, by our tests."], "structure": {"cell": {"a": 9.532, "b": 7.235, "c": 9.552, "beta": 119.79}, "sites": [["La", "1a", 0, 0, 0], ["La", "1a", 0.2045, 0, 0.7482], ["La", "1a", 0.4925, 0, 0.242], ["La", "1b", 0.2357, 0.5, 0.2309], ["La", "1b", 0.4816, 0.5, 0.9836], ["La", "1b", 0.987, 0.5, 0.7752], ["La", "2c", 0.5872, 0.2482, 0.6713], ["La", "2c", 0.9033, 0.2518, 0.3283], ["Si", "1a", 0.2735, 0, 0.4053], ["Si", "1a", 0.6016, 0, 0.9648], ["Si", "1b", 0.2077, 0.5, 0.5978], ["Si", "1b", 0.6444, 0.5, 0.3704], ["B", "1a", 0.8347, 0, 0.6261], ["B", "1b", 0.8706, 0.5, 0.0316], ["O", "1a", 0.0781, 0, 0.3267], ["O", "1a", 0.2437, 0, 0.005], ["O", "1a", 0.3679, 0, 0.6011], ["O", "1a", 0.6533, 0, 0.5385], ["O", "1a", 0.7064, 0, 0.8729], ["O", "1a", 0.7216, 0, 0.1587], ["O", "1a", 0.8981, 0, 0.5121], ["O", "1b", 0.1116, 0.5, 0.4014], ["O", "1b", 0.2424, 0.5, 0.9933], ["O", "1b", 0.4021, 0.5, 0.6736], ["O", "1b", 0.5701, 0.5, 0.4895], ["O", "1b", 0.7567, 0.5, 0.8525], ["O", "1b", 0.7804, 0.5, 0.123], ["O", "1b", 0.8406, 0.5, 0.4707], ["O", "2c", 0.1453, 0.318, 0.651], ["O", "2c", 0.3331, 0.1821, 0.348], ["O", "2c", 0.4879, 0.182, 0.906], ["O", "2c", 0.5901, 0.319, 0.2537], ["O", "2c", 0.8906, 0.1686, 0.7346], ["O", "2c", 0.9766, 0.3308, 0.0794]], "relaxed_in": "r²SCAN", "starting_structure": "a calculated one from the Materials Project"}, "values": {"filled_shells": {"La 5d": {"electrons_per_atom": 1.1, "centre_eV": -2.64, "lower_mark_eV": -4.9, "upper_mark_eV": -0.8}, "La 4f": {"electrons_per_atom": 0.2, "centre_eV": -1.7, "lower_mark_eV": -4.2, "upper_mark_eV": -0.4}, "Si 3p": {"electrons_per_atom": 0.8, "centre_eV": -4.33, "lower_mark_eV": -4.9, "upper_mark_eV": -3.1}, "B 2p": {"electrons_per_atom": 1.0, "centre_eV": -3.91, "lower_mark_eV": -4.5, "upper_mark_eV": -3.2}, "O 2p": {"electrons_per_atom": 4.9, "centre_eV": -2.33, "lower_mark_eV": -4.8, "upper_mark_eV": -0.6}}, "shares_within_0.3_eV_of_the_valence_band_top_percent": {"O 2p": 90, "La 5d": 4, "La 4f": 3, "the rest": 3}, "shares_within_0.3_eV_of_the_conduction_band_bottom_percent": {"La 4f": 81, "La 5d": 14, "O 2p": 2, "Si 3p": 1, "the rest": 3}, "shares_of_the_highest_filled_state_percent": {"O 2p": 92, "La 5d": 3, "La 4f": 2, "the rest": 3}, "shares_of_the_lowest_empty_state_percent": {"La 4f": 78, "La 5d": 10, "O 2p": 1, "Si 3p": 1, "the rest": 10}}, "ground_state": {"method": "r²SCAN", "program": "our DFT code", "energy_above_hull_meV_per_atom": 5, "magnetic_order": "none"}, "run_times": {"this_property": ["Our DFT code, r²SCAN single point with density of states (42 atoms, 36 k-points, 392-point k-mesh for the density of states): 4.5 min on 16 vCPUs (AMD EPYC)."]}}